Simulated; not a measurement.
{"material": "amorphous Hf₅₁Al₃₄Ti₁₅ oxide", "nominal_atomic_percent": {"Al": 12.01, "Hf": 18.02, "O": 64.66, "Ti": 5.3}, "how_its_cells_were_made": "The learned potential PET-MAD-S 1.6 cooled 6 melts of about 100 atoms (starting temperature 4200 to 4400 K) at 93 to 96 K/ps, with its pressure corrected to DFT's, to 45% of their starting temperature, and then to 300 K in a few ps. VASP, in r²SCAN+rVV10 without spin, then relaxed each glass's atoms and volume at 0 K. Springs kept the hot anions from pairing. So fast a quench leaves more disorder than a real glass has, and the composition may really crystallise or unmix.", "cell": "Number 6 of 6. One cell's values scatter about the glass's.", "atoms_in_the_cell": {"Al": 12, "Hf": 18, "O": 66, "Ti": 6}, "structure": {"method": "A learned potential's quench, last relaxed in r²SCAN+rVV10 by our DFT code.", "cubic_cell_side_angstrom": 10.381, "positions_angstrom": {"Al": [[7.96, 1.23, 1.62], [9.76, 9.12, 7.2], [9.4, 9.04, 2.63], [1.02, 0.02, 4.99], [2.58, 9.67, 7.55], [6.89, 2.98, 9.61], [0.67, 1.42, 2.14], [9.32, 3.84, 0.77], [8.14, 6.22, 2.51], [3.4, 6.07, 2.27], [5.1, 1.39, 0.46], [0.59, 4.32, 8.61]], "Hf": [[2.63, 3.68, 0.56], [5.85, 3.23, 2.98], [5.76, 1.24, 7.08], [2.61, 10.19, 0.08], [4.63, 9.34, 5.24], [5.77, 8.72, 1.52], [0.36, 6.8, 0.53], [2.05, 6.98, 7.66], [2.31, 2.22, 7.41], [5.9, 5.57, 0.63], [8.19, 3.89, 6.08], [3.27, 1.5, 3.64], [8.21, 0.76, 4.78], [8.17, 8.78, 9.78], [4.99, 7.97, 8.2], [7.72, 8.02, 5.58], [0.45, 6.57, 4.48], [4.73, 4.52, 8.09]], "O": [[2.07, 0.52, 6.32], [7.18, 6.69, 4.05], [2.34, 0.29, 2.1], [0.36, 2.54, 8.0], [2.82, 9.86, 4.33], [4.56, 10.06, 0.61], [4.57, 7.03, 1.23], [1.75, 5.94, 6.04], [4.3, 2.61, 7.36], [0.77, 0.93, 0.42], [2.06, 5.68, 1.1], [9.82, 3.0, 2.33], [9.58, 7.22, 3.01], [0.57, 9.14, 3.7], [6.1, 1.42, 9.12], [8.77, 2.09, 0.03], [7.87, 4.45, 10.08], [1.05, 1.48, 3.96], [6.59, 4.11, 4.76], [0.99, 8.71, 7.7], [7.29, 1.76, 3.28], [9.41, 2.56, 5.05], [7.48, 1.92, 6.32], [4.66, 9.96, 7.43], [4.28, 4.51, 1.67], [1.94, 3.24, 5.7], [6.13, 6.14, 8.9], [8.17, 9.23, 3.92], [0.88, 6.09, 9.05], [6.82, 3.8, 7.86], [9.84, 10.33, 5.88], [7.2, 7.2, 1.27], [4.67, 1.01, 5.16], [3.46, 1.9, 10.36], [1.99, 2.76, 2.17], [9.43, 10.21, 8.79], [4.04, 3.35, 4.09], [9.77, 7.66, 5.85], [3.78, 6.31, 8.41], [0.5, 3.71, 10.28], [7.36, 10.02, 1.06], [6.57, 2.36, 0.99], [4.44, 5.07, 6.17], [9.46, 0.5, 2.43], [2.03, 0.6, 8.69], [8.89, 6.89, 9.43], [1.58, 4.84, 3.74], [5.24, 3.91, 9.91], [4.71, 1.63, 2.32], [2.48, 3.99, 8.61], [6.96, 4.8, 2.19], [3.21, 8.29, 6.47], [7.52, 5.91, 6.53], [3.18, 8.68, 9.02], [5.68, 7.6, 6.11], [4.4, 5.89, 3.84], [6.72, 9.96, 5.74], [9.47, 5.49, 1.41], [2.29, 7.14, 3.34], [8.1, 8.55, 7.6], [5.07, 8.88, 3.35], [1.78, 8.45, 1.01], [9.42, 4.63, 7.7], [6.18, 8.59, 9.64], [9.62, 8.56, 0.87], [9.59, 4.94, 4.63]], "Ti": [[2.98, 4.59, 5.0], [7.96, 5.66, 8.42], [5.78, 5.86, 5.01], [10.19, 1.38, 9.36], [0.27, 3.42, 3.97], [2.16, 8.88, 2.82]]}}, "density": {"method": "The volume that VASP's r²SCAN+rVV10 gave after the learned potential's quench.", "known_error": "It was 4% from the measured density (root mean square) in 45 oxide glasses and dense films.", "g_per_cm3": 7.24}, "thermal_conductivity": {"method": "Calculated by the harmonic theory of Allen and Feldman, in r²SCAN+rVV10 without spin, by our plane-wave PAW DFT code. That relaxed the cell's atoms again at its volume, to 0.003 eV/Å, and found its force constants by perturbation theory, at 500 eV and Γ. They were interpolated to 4×4×4 wavevectors, with the long-ranged forces of the Born charges. A mode's diffusivity sums its couplings to the others by the heat flux, and we gave that sum's delta function a Gaussian's standard deviation of 1.3 meV, which is four spacings of the lower half of the modes. The modes have Bose–Einstein statistics, and the structure is frozen at every temperature. Anharmonicity, the long free paths of sound waves, any electrons' heat and a film's interfaces are left out.", "known_error": "It usually reads low, and it failed its check on films. For about 55 bulk oxide glasses at room temperature, it gave a median 0.8 of the measured value, and 0.65 to 1.1 for eight in ten. About a quarter of those were measured as diffusivities, which we multiplied by our own heat capacities. For 19 oxide and nitride films the median was 0.8 too, but that range was 0.5 to 1.6, and it predicted the changes between one laboratory's films no better than assuming none. In–Zn and In–Ga–Zn oxides read 0.45 to 0.75, and no oxide of Hf or Zr could be checked. Other temperatures are nearly unchecked, and the cold values can be much lower still, as Si₃N₄'s was at 100 K.", "at_300_k_w_per_m_k": 0.973, "along_x_y_and_z_at_300_k_w_per_m_k": [0.973, 0.977, 0.969], "by_temperature_w_per_m_k": {"100 K": 0.391, "150 K": 0.593, "200 K": 0.758, "250 K": 0.882, "300 K": 0.973, "400 K": 1.09, "500 K": 1.16, "600 K": 1.2}}, "dielectric_response": {"method": "Perturbation theory in r²SCAN+rVV10 by our DFT code, on a shifted 2×2×2 mesh, with the ions' part from the harmonic modes at Γ. One soft mode can dominate that part in a cell.", "known_error": "These weren't themselves checked against measurements. In 356 oxide cells both constants were a median 2% above those of a method in VASP, whose static constant erred by about 25% against measured oxides. That one was 1.6 to 1.8 times too high for five of nine films with much La or Zr, and only 0.4 to 0.6 of the four highest measured constants, those of Nb₂O₅, SrTa₂O₆, LaLuO₃ and a bismuth borate.", "electronic_dielectric_constant": 4.33, "static_dielectric_constant": 18.9, "mean_born_charges_e": {"Al": 3.15, "Hf": 5.03, "O": -2.38, "Ti": 4.81}}, "run_times": ["r²SCAN+rVV10 relaxation, perturbation theory with a field and Allen–Feldman sums in our DFT code (102 atoms): 629 s on 16 vCPUs (AMD EPYC)."]}